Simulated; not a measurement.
{"formula": "RbGaPo2", "space_group": "I4/mcm", "property": "refractive index and optical absorption", "method": {"name": "r²SCAN+rVV10 by independent particles, moved to HSE06's gap, without excitons, local fields, phonons or spin–orbit coupling", "program": "dft", "known_error": "In our test on PbTe, whose gap spin–orbit coupling nearly closes, this method falsely made it a solar cell of 28% efficiency."}, "notes": ["If p, d or f levels of Po form a band edge, spin–orbit coupling mixes them, which can brighten a weak or forbidden transition, though not one that parity forbids, and can shrink the spread between polarisations.", "The onsets share the error of HSE06's gap. We have no test against measurement on compounds of Po or At, and in our tests on 56 of Tl, Pb or Bi, HSE06 without spin–orbit coupling missed the measured gap by 0.5 eV on average, and was usually too wide.", "Coordinates of k are in the reciprocal axes of the conventional cell.", "The remaining notes are on the crystal's structure and ground state.", "Nearly all the compounds of Po from which the hull is built are copies of like elements' compounds, so a missing competing phase is likelier than usual.", "The ground state's two gaps alone don't show whether spin–orbit coupling has inverted the bands.", "Without spin–orbit coupling, the gap in r²SCAN+rVV10 of a compound of Pb, Bi or Po can be far wider than the real one, as it is in PbTe and Bi₂Te₃.", "With spin–orbit coupling a gap in r²SCAN+rVV10 is usually too narrow, unless the bands are inverted, so it needn't be nearer the real one than the gap without."], "caution": "Some of these results are doubtful; see the notes after them.", "values": {"refractive_index_at_long_wavelengths": 2.86, "electronic_permittivity": 8.21, "refractive_index_at_589_nm": 3.7, "refractive_index_at_589_nm_by_polarisation": {"across c": 3.58, "along c": 3.94}, "birefringence_at_long_wavelengths": 0.349, "birefringence_at_589_nm": 0.369, "abbe_number": null, "onset_of_direct_absorption_at_1_per_μm_eV": 1.98, "onset_above_band_gap_eV": 0.94, "onset_of_direct_absorption_at_10_per_μm_eV": 2.27, "direct_absorption_at_589_nm_per_μm": 2.9, "efficiency_of_an_ideal_solar_cell_0.5_μm_thick_by_direct_absorption_percent": 10.4}, "structure": {"cell": {"a": 8.926, "c": 7.195}, "sites": [["Rb", "4a", 0, 0, 0.25], ["Ga", "4b", 0, 0.5, 0.25], ["Po", "8h", 0.1652, 0.6652, 0]], "relaxed_in": "r²SCAN+rVV10", "starting_structure": "a guess, made by putting other elements into another crystal's structure, with its cell estimated from like compounds, by learned potentials and a fit to DFT's volumes"}, "ground_state": {"method": "r²SCAN+rVV10", "program": "dft", "energy_above_hull_meV_per_atom": 0, "magnetic_order": "none"}, "notes_on_the_results": {"notes": ["Spin–orbit coupling takes much of HSE06's gap, so this spectrum, which lacks it, may be far from the real one.", "Every transition is moved up by 0.41 eV, which makes the least direct gap 1.38 eV, as in HSE06. The band gap in HSE06 is 1.04 eV, and without phonons nothing is absorbed between the two.", "The transition across r²SCAN+rVV10's least direct gap, at the zone-boundary point k = (1, 0, 0), is forbidden or nearly so: its Kane energy 2|p|²/m is under 0.01 eV. The first transition at that point whose mean Kane energy is 1 eV or more lies 1.29 eV higher.", "Direct absorption that is under 1 per μm, but can still matter in a thick piece, begins at the least direct gap of 1.38 eV.", "Some polarisation reaches 1 per μm at 1.97 eV, and at 2.10 eV all of them do, a spread of 0.13 eV. By axis, it is first reached at 1.97 eV across c and 2.10 eV along c.", "Up to 8 eV, the mean ε₂, smoothed by 0.1 eV, has peaks of 10 at 2.9 eV, 8.8 at 4.7 eV and 12 at 5.6 eV.", "Light of 589 nm lies above the direct gap, so the index there is the real part of a complex one, which we haven't tested and which can change fast with the wavelength. The mean index rises by 0.3740 from 656 to 486 nm, for an Abbe number of 7.2, which doesn't count, since the crystal absorbs at or near those wavelengths.", "Sunlight (AM1.5G) offers 46.1 mA/cm² above the band gap of 1.04 eV, of which a film 500 nm thick on a mirror, with no reflection at its front, absorbs 15.7 by direct transitions. With only the radiative loss of a perfect absorber with that gap, a film's efficiency would be 10.4%. With so indirect a gap a real film also absorbs with a phonon's help, as silicon does, and could be far more efficient.", "Spin–orbit coupling, which is left out, narrows the least direct gap by 0.22 eV, and may move the onsets by as much. The absorption at 589 nm could then be much stronger. A solar cell's efficiency could be far from this one."]}, "run_times": {"this_property": ["HSE06 single point with band energies (8 atoms, 45 k-points, bands at 4 k-points): 50 s on 16 vCPUs (Intel Xeon).", "r²SCAN+rVV10 single point with independent-particle optics, 2 runs (8 atoms, 5×5×5 k-mesh): 20 s (1 k-point for the optics, 15 empty bands) and 7.0 min (50 empty bands, k·p interpolation between the k-points) on 4 vCPUs.", "Together these used 42 vCPU-minutes."]}}